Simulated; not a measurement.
{"formula": "C14H14N4S2", "space_group": "P2_1/c", "property": "relaxed structure and formation energy", "method": {"name": "r²SCAN+rVV10", "program": "dft", "known_error": "On molecular and organic crystals with hydrogen in our tests, none with a Hubbard U, it put 14 formation energies 0.1 eV per atom below their measured enthalpies, and made volumes 5% too small, on average. Its competing phases and elements may have used any of our builds. Put on one zero, their energies agreed within 0.13 meV per atom in nine of ten, but about one magnetic run in fifty ended in another state."}, "notes": ["The hull is built from a list of measured and predicted phases of these elements, in the same method. Most of those were relaxed by a learned potential and then loosely by DFT, which in a few left the potential's cell as it was.", "The formation energy leaves out zero-point energy, which matters with so much hydrogen, and in our tests those of compounds rich in N–H bonds lay 0.06 to 0.19 eV per atom below their measured enthalpies.", "The cohesive energy is relative to free atoms, and not to free molecules.", "An organic compound can lie far above the hull and still keep, since its bonds change only over high barriers.", "The groups are judged by their atoms' distances, and leave out bonds to metals.", "A label such as C1 counts that element's sites, in the structure's order.", "The formation energy is relative to graphite, H₂ molecules, N₂ molecules and orthorhombic S₈.", "Our list of phases has no other structure of this formula, so none was compared."], "caution": "Some of these results are doubtful; see the notes after them.", "values": {"formation_energy_eV_per_atom": -0.013, "energy_above_hull_meV_per_atom": 203, "cohesive_energy_eV_per_atom": 4.89, "band_gap_eV": 1.88, "gap_is_direct": true, "least_direct_gap_eV": 1.88, "density_g_per_cm3": 1.48, "volume_Å3_per_atom": 9.97, "magnetic_order": "none", "covalent_groups_of_non_metals_per_formula_unit": {"C14H14N4S2": 1}, "dimensions_of_bonding": 0, "is_polar": false, "nearest_neighbours_Å": {"H–N": 1.03, "C–H": 1.08, "C–N": 1.32, "C–S": 1.67}, "neighbours": {"C1": "1 N at 1.32 Å, 1 C at 1.52 Å and 1 S at 1.67 Å", "C2": "1 H at 1.08 Å, 1 N at 1.34 Å and 1 C at 1.39 Å (N–C–C 123°)", "C3": "2 H at 1.10 Å (107° apart), 1 N at 1.43 Å and 1 C at 1.51 Å (N–C–C 110°)", "C4, C6 and C7": "1 H at 1.08 to 1.09 Å and 2 C at 1.39 Å (C–C–C 118 to 119°)", "C5": "1 N at 1.33 Å and 2 C at 1.39 and 1.51 Å", "H1": "1 N at 1.03 Å, facing 1 S at 2.37 Å (N–H···S 114°)", "H2, H3, H4, H5, H6 and H7": "1 C at 1.08 to 1.10 Å", "N1": "1 H at 1.03 Å and 2 C at 1.32 and 1.43 Å (C–N–C 125°)", "N2": "2 C at 1.33 and 1.34 Å (118° apart)", "S": "1 C at 1.67 Å"}, "lowest_mixture_of_other_formulas": [{"formula": "(NH4)2S", "space_group": "Fm-3m", "share_of_atoms": 0.512, "formation_energy_eV_per_atom": -0.377, "structure_is_from": "OQMD"}, {"formula": "C", "share_of_atoms": 0.402}, {"formula": "C3H6N6", "space_group": "P2_1/c", "share_of_atoms": 0.049, "formation_energy_eV_per_atom": -0.23}, {"formula": "(NH4)2S5", "space_group": "P2_1/c", "share_of_atoms": 0.037, "formation_energy_eV_per_atom": -0.3, "structure_is_from": "the Materials Project"}], "energy_above_that_mixture_meV_per_atom": 203}, "structure": {"cell": {"a": 8.053, "b": 5.26, "c": 16.053, "beta": 94.64}, "sites": [["C", "4e", 0.0829, 0.0629, 0.4933], ["C", "4e", 0.1394, 0.7127, 0.2189], ["C", "4e", 0.27, 0.0997, 0.0464], ["C", "4e", 0.2677, 0.5389, 0.2353], ["C", "4e", 0.2728, 0.5966, 0.6148], ["C", "4e", 0.4049, 0.5534, 0.1881], ["C", "4e", 0.4075, 0.7621, 0.6266], ["H", "4e", 0.0409, 0.2083, 0.0902], ["H", "4e", 0.0307, 0.7925, 0.7546], ["H", "4e", 0.2734, 0.0036, 0.9856], ["H", "4e", 0.2596, 0.1024, 0.784], ["H", "4e", 0.3807, 0.2224, 0.0535], ["H", "4e", 0.5087, 0.0772, 0.6989], ["H", "4e", 0.5121, 0.7491, 0.5883], ["N", "4e", 0.1221, 0.2488, 0.5462], ["N", "4e", 0.1415, 0.6073, 0.6602], ["S", "4e", 0.1999, 0.5299, 0.9176]], "relaxed_in": "r²SCAN+rVV10", "before_relaxation": {"source": "a measured one from the Crystallography Open Database", "space_group": "P2_1/c", "cell": {"a": 8.108, "b": 5.345, "c": 16.68, "beta": 94.16}, "sites": [["C", "4e", 0.083, 0.062, 0.4944], ["C", "4e", 0.1437, 0.7467, 0.2193], ["C", "4e", 0.2671, 0.1093, 0.0484], ["C", "4e", 0.2687, 0.578, 0.2342], ["C", "4e", 0.2705, 0.5806, 0.615], ["C", "4e", 0.4003, 0.5848, 0.1875], ["C", "4e", 0.4019, 0.7415, 0.6263], ["H", "4e", 0.048, 0.209, 0.086], ["H", "4e", 0.057, 0.74, 0.75], ["H", "4e", 0.258, 0.013, 0.994], ["H", "4e", 0.261, 0.04, 0.776], ["H", "4e", 0.368, 0.216, 0.055], ["H", "4e", 0.493, 0.02, 0.698], ["H", "4e", 0.494, 0.73, 0.59], ["N", "4e", 0.1185, 0.243, 0.5458], ["N", "4e", 0.1412, 0.5809, 0.6604], ["S", "4e", 0.2017, 0.5221, 0.9223]]}}, "measured": ["Measured at 291 K: a = 8.108 Å, b = 5.345 Å, c = 16.680 Å and β = 94.16° (Bermejo et al., Acta Crystallographica C, 1998; COD 2007498). The relaxed volume is 6.0% smaller. In the measured cell, the relaxed fractional coordinates put every atom but H within 0.21 Å of its measured place, and every H within 0.37 Å. A measured place of H is often rough, above all where it was found with X-rays, which hardly see H and put it too near the atom that it is bonded to."], "notes_on_the_results": {"notes": ["DFT reaches this structure both by itself and after a learned potential has taken the relaxation's first steps. No distortion of lower symmetry was looked for, except any that an order of spins or orbitals brings, so the crystal may be unstable against one.", "Its volume ends 6% smaller than in the measured structure from which it began. The calculation leaves out thermal and zero-point expansion.", "The strongest bonds, judged by their lengths, form separate C₁₄H₁₄N₄S₂ groups, and the shortest contact between those is H–H at 2.50 Å. Between atoms other than H it is C–N at 3.41 Å.", "No moments survive from a start with parallel spins.", "The band gap is direct, at Γ. The valence bands are as high at a point near k = (0.27, 0, 0.1), to within 0.01 eV. Here k is in the reciprocal axes of the conventional cell.", "In our tests on crystals of molecules, so narrow a gap in r²SCAN+rVV10 was typically 25 to 40% narrower than HSE06's, which may itself be too narrow."]}, "run_times": {"relaxation_and_ground_state": ["The learned potential PET-MAD, first guess at the structure, which DFT may not use (68 atoms): 36 s on 4 vCPUs (AMD EPYC).", "r²SCAN+rVV10 single point, 2 runs (68 atoms, 12 k-points, spin-polarised): 14 to 16 s each on 16 vCPUs (AMD EPYC).", "r²SCAN+rVV10 relaxation, 4 runs (68 atoms): from 14 s (8 k-points, 7 steps) to 35 s (12 k-points, 14 steps) on 16 vCPUs (AMD EPYC), summing to 86 s.", "r²SCAN+rVV10 single point with band energies, 2 runs (68 atoms, 18 k-points): 12 s (bands at 17 k-points) and 19 s (bands at 43 k-points) on 16 vCPUs (AMD EPYC).", "Together these used 42 vCPU-minutes."]}}